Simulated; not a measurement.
{"formula": "Ba2Pd6AuP", "space_group": "C2/m", "property": "Bader charges", "method": {"name": "r²SCAN, with Bader's analysis of the density", "program": "our DFT code", "known_error": "In our tests on over 100 crystals, our DFT code's and VASP's mean charges of an element differed by 0.01 e in the median, and by about 0.3 e at most, in perchlorates, where our DFT code's match a calculation with all the electrons."}, "notes": ["Sites are numbered by element in the order of the structure's list, and are given only where an element's atoms differ by 0.05 e or more.", "A Bader charge is not an oxidation state: in a salt it's usually smaller, and in an alloy it also counts how the atoms share the space.", "Our own script averages the atoms' charges, and gives any maximum of the density on a bond between two like atoms of a non-metal or metalloid to those atoms.", "Electrons between the atoms, as in an electride, count as an atom's unless the density has a maximum there.", "The values leave out spin–orbit coupling."], "structure": {"cell": {"a": 11.579, "b": 5.682, "c": 8.208, "beta": 126.57}, "sites": [["Ba", "4i", 0.2745, 0, 0.8214], ["Pd", "4i", 0.254, 0, 0.3789], ["Pd", "8j", 0.0245, 0.2408, 0.3083], ["Au", "2a", 0, 0, 0], ["P", "2d", 0, 0.5, 0.5]], "relaxed_in": "r²SCAN", "starting_structure": "a calculated one from the Alexandria database"}, "values": {"mean_charges_e": {"Ba": 1.33, "Pd": -0.34, "Au": -0.61, "P": -0.03}, "charges_of_unlike_sites_e": {"Pd1": -0.28, "Pd2": -0.37}, "mean_basin_volumes_Å3": {"Ba": 26.3, "Pd": 20.7, "Au": 25.2, "P": 14.7}}, "ground_state": {"method": "r²SCAN", "program": "our DFT code", "energy_above_hull_meV_per_atom": 27, "magnetic_order": "none"}, "run_times": {"this_property": ["Our DFT code, r²SCAN single point with Bader charges (10 atoms, 420 k-points): 13 s on 16 vCPUs (AMD EPYC)."]}}